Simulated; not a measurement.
{"formula": "Zr2TeS3", "space_group": "C2/m", "property": "Seebeck coefficient against doping and temperature", "of": {"carriers": "holes"}, "method": {"name": "Boltzmann equation at a constant relaxation time, on HSE06's bands with spin–orbit coupling, as our own script fitted them to its levels and r²SCAN's", "program": "The DFT code and BoltzTraP2 26.3.1", "known_error": "In our tests on five undoped semimetals at 300 K, it had the wrong sign in two, and missed the measured coefficients by 8 to 79 μV/K, while it gave another, Fe₂VAl, a false gap of about 1 eV. In later tests with the DFT code on ScAs and WSi₂, whose bands overlap by over 1 eV, it had the right signs, and missed their small coefficients by up to 7 μV/K. In our tests on 16 doped crystals with gaps under 1 eV in r²SCAN, it missed 66 measured coefficients by 20 μV/K in the median, and nine in ten by under 70. Our checks add no k-points between the lines that a note describes, so a value can occasionally be off by several times what they show, above all where many bands cross near an edge, as in a supercell."}, "notes": ["The undoped values hang on the gap, and the coefficient above all on the assumption that electrons and holes have the same relaxation time. At 300 K they hold only for a perfect crystal, since a real one's defects can outnumber so few carriers.", "Each mass is that of one parabolic band with as many holes and the same conductivity or Seebeck coefficient. Those are of the holes alone, and count the undoped crystal's own among them.", "While one sign of carrier conducts, the coefficient depends on how the relaxation time changes with energy, and not on its length. The second set of values has scattering in proportion to the density of states, which in doped crystals missed measurements by more, nearly always falling short, and sometimes had the wrong sign.", "The highest power factor is sought among the dopings of 10¹⁷ to 10²¹ per cm³ that give the coefficient the carriers' own sign, and leave the Fermi level within 0.5 eV of the gap.", "Doping only moves the Fermi level in the static crystal's bands, which is crude at 10²¹ per cm³. Phonon drag and polarons are left out, and whether the crystal can be so doped or so heated isn't calculated."], "caution": "Some of these results are doubtful; see the notes after them.", "structure": {"cell": {"a": 14.169, "b": 3.753, "c": 12.967, "beta": 117.4}, "sites": [["Zr", "4i", 0.2526, 0, 0.1232], ["Zr", "4i", 0.2458, 0, 0.6203], ["Te", "4i", 0.1009, 0, 0.2159], ["S", "4i", 0.139, 0, 0.7347], ["S", "4i", 0.3622, 0, 0.5125], ["S", "4i", 0.3618, 0, 0.014]], "relaxed_in": "r²SCAN+rVV10", "starting_structure": "a calculated one from the Alexandria database"}, "values": {"net_doping_per_cm3": [1e+18, 1e+19, 1e+20, 1e+21], "seebeck_coefficient_microvolt_per_K": {"300 K": [444, 252, 87, null], "600 K": [256, 310, 141, null], "900 K": [143, 190, 171, null]}, "seebeck_coefficient_with_scattering_by_density_of_states_microvolt_per_K": {"300 K": [383, 197, 69, null], "600 K": [362, 284, 116, null], "900 K": [267, 257, 148, null]}, "seebeck_coefficient_by_axis_microvolt_per_K": {"best conducting": {"300 K": [446, 254, 89, null], "600 K": [344, 322, 147, null], "900 K": [219, 243, 180, null]}, "second": {"300 K": [439, 247, 80, null], "600 K": [82, 277, 124, null], "900 K": [-18, 60, 136, null]}, "third": {"300 K": [null, null, null, null], "600 K": [-351, null, null, null], "900 K": [-330, null, null, null]}}, "conductivity_over_relaxation_time_1e18_per_ohm_m_s": {"300 K": [0.11, 1.1, 9.8, null], "600 K": [0.34, 1.0, 9.2, null], "900 K": [1.8, 2.2, 8.7, null]}, "conductivity_over_relaxation_time_by_axis_1e18_per_ohm_m_s": {"best conducting": {"300 K": [0.24, 2.4, 22, null], "600 K": [0.71, 2.4, 22, null], "900 K": [3.9, 4.8, 21, null]}, "second": {"300 K": [0.081, 0.79, 6.9, null], "600 K": [0.3, 0.74, 6.1, null], "900 K": [1.5, 1.7, 5.3, null]}, "third": {"300 K": [null, null, null, null], "600 K": [0.018, null, null, null], "900 K": [0.091, null, null, null]}}, "undoped_seebeck_coefficient_microvolt_per_K": {"300 K": 376, "600 K": 202, "900 K": 136}, "undoped_seebeck_coefficient_with_scattering_by_density_of_states_microvolt_per_K": {"300 K": 642, "600 K": 364, "900 K": 267}, "undoped_seebeck_coefficient_by_axis_microvolt_per_K": {"best conducting": {"300 K": 598, "600 K": 318, "900 K": 214}, "second": {"300 K": 46, "600 K": -3, "900 K": -28}, "third": {"300 K": -560, "600 K": -398, "900 K": -333}}, "undoped_conductivity_over_relaxation_time_1e18_per_ohm_m_s": {"300 K": 0.0026, "600 K": 0.3, "900 K": 1.8}, "undoped_conductivity_over_relaxation_time_by_axis_1e18_per_ohm_m_s": {"best conducting": {"300 K": 0.005, "600 K": 0.61, "900 K": 3.8}, "second": {"300 K": 0.0026, "600 K": 0.28, "900 K": 1.5}, "third": {"300 K": 0.00026, "600 K": 0.021, "900 K": 0.093}}, "undoped_carriers_of_each_sign_per_cm3": {"300 K": 1.9e+16, "600 K": 2.4e+18, "900 K": 1.5e+19}, "fermi_level_below_the_valence_band_top_eV": {"300 K": [-0.06, 0.0, 0.11, null], "600 K": [-0.13, -0.06, 0.09, null], "900 K": [-0.12, -0.09, 0.06, null]}, "conductivity_mass_in_electron_masses": {"300 K": [0.26, 0.26, 0.29, null], "600 K": [0.29, 0.29, 0.31, null], "900 K": [0.31, 0.31, 0.33, null]}, "seebeck_mass_in_electron_masses": {"300 K": [0.68, 0.69, 0.66, null], "600 K": [0.65, 0.64, 0.61, null], "900 K": [0.59, 0.59, 0.56, null]}, "highest_power_factor_over_relaxation_time_1e10_W_per_m_K2_s": {"300 K": 9.1, "600 K": 19, "900 K": 26}, "doping_at_that_power_factor_per_cm3": {"300 K": 4e+19, "600 K": 7e+19, "900 K": 1e+20}, "seebeck_coefficient_at_that_power_factor_microvolt_per_K": {"300 K": 146, "600 K": 165, "900 K": 158}, "gap_of_these_bands_eV": 0.39}, "ground_state": {"method": "r²SCAN+rVV10", "program": "dft", "energy_above_hull_meV_per_atom": 12, "magnetic_order": "none"}, "notes_on_the_results": {"notes": ["The bands are r²SCAN's, corrected by a fit to HSE06's own levels at 41 k-points. Near the edges the fit misses a point that is left out of it by about 3 meV, on average.", "The bands have a gap of 0.39 eV, against a gap of 0.10 eV in r²SCAN with spin–orbit coupling. HSE06 was made self-consistent on a thin k-mesh, which can widen a narrow gap by about 0.05 eV.", "Within 0.3 eV of their top, the valence bands have maxima at Γ (one valley).", "The sums count the calculated bands' states within 1.2 eV of the band edges, with BoltzTraP2's limit on the Fermi function's argument (fd._FD_XMAX) set to 60. For the second set, our script finds the mean squared velocity at each energy in bins of 0.005 meV, on up to eight randomly shifted k-meshes.", "BoltzTraP2 interpolated the bands from 979 k-points that symmetry leaves distinct, and misses further points near the edges by about 1 meV. The crystal's lattice planes lie up to 11.5 Å apart, so each k-point near a band edge was put on a line of 12 across the zone, at right angles to those planes. As a check, the sums were repeated with lines of half as many, and with a Fourier series that is smoother from one line to the next, each time with other random shifts. That changes the given tables of Seebeck coefficients and conductivities by 1% or less, with a coefficient's size taken as at least 86 μV/K and at most 500. The values along an axis are null wherever it conducts under 2% as well as the best, since the fit's errors of a few meV can exceed the bands' own dispersion along it.", "The undoped crystal's own electrons and holes change the coefficient by 10 μV/K or more up to 10¹⁹ per cm³ at 600 K and up to 10¹⁹ at 900 K, and the second set's often at heavier doping and lower temperature too. Those values hang on the gap, and on giving electrons and holes the same relaxation time.", "A Seebeck coefficient is also null where the Fermi level would lie over 0.5 eV beyond the gap, which wasn't calculated.", "The values without an axis are for grains of all orientations side by side. In so low a symmetry the axes are the conductivity's principal ones, which are found anew at each doping and temperature. It can conduct under 5% as well along the third as it does at best, so the coefficient there is of little use, and a few carriers of the other sign can set it.", "The remaining notes are on the crystal's structure and ground state.", "In r²SCAN+rVV10, a gap as narrow as this crystal's is often half the real one, or less."]}, "run_times": {"this_property": ["r²SCAN single point, 2 runs (12 atoms): 10 s (36 k-points) and 18 s (144 k-points) on 4 vCPUs (AMD EPYC).", "r²SCAN single point with band energies (12 atoms, 108 k-points, bands at 125 k-points): 14 s on 16 vCPUs (AMD EPYC).", "r²SCAN single point with band energies (12 atoms, 108 k-points, bands at 18 k-points): 12 s on 4 vCPUs (AMD EPYC).", "r²SCAN+SOC single point with band energies, 7 runs (12 atoms, 80 k-points): from 15 s (bands at 11 k-points) to 41 s (bands at 94 k-points) on 16 vCPUs, summing to 3.5 min.", "Gaussian-process model of a hybrid's correction to the bands, 3 runs: 2 s each on 4 vCPUs (Intel Xeon), summing to 6 s.", "HSE06+SOC single point with band energies, 3 runs (12 atoms, 24 k-points, light settings): from 2.0 min to 2.2 min (both of those: bands at 9 k-points) on 16 vCPUs (AMD EPYC), summing to 6.2 min.", "r²SCAN+SOC single point with band energies, 5 runs (12 atoms, 80 k-points): from 41 s to 4.5 min (both of those: bands at 112 k-points) on 16 vCPUs (Intel Xeon), summing to 10 min.", "BoltzTraP2, band interpolation and Boltzmann transport, 3 runs (12 atoms, 9 bands): from 11 s (979 irreducible k-points) to 14 s (841 irreducible k-points) on 4 vCPUs (Intel Xeon), summing to 38 s.", "BoltzTraP2, band interpolation and search for valleys (12 atoms, 9 bands, 426 irreducible k-points): 4 s on 4 vCPUs (Intel Xeon).", "Together these used 5.5 vCPU-hours."]}}